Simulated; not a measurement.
{"formula": "LaGe", "space_group": "Pnma", "property": "magnetic moments under pressure", "method": {"name": "r²SCAN, from cells of slightly less and more volume with the shape and atoms relaxed, at 0 K", "program": "dft", "known_error": "In our tests of r²SCAN on three strongly magnetic metals, the net moment's fall with pressure was within 12% of the measured one in two of them, but three times too small in YFe₂, and in 29 crystals whose d ln m/d ln V was 1 or more, another meta-GGA found no magnetic order in half, and typically differed by a factor of two in the rest."}, "notes": ["The remaining notes are on the crystal's structure and ground state.", "A real form can lie above another if it is made at high pressure or temperature. DFT can also misrank two forms, as r²SCAN puts rutile above anatase, and hcp Co above bcc."], "caution": "Some of these results are doubtful; see the notes after them.", "values": {"log_moment_slope_with_log_volume": 0.81, "hydrostatic_bulk_modulus_GPa": 67.1}, "structure": {"cell": {"a": 8.495, "b": 4.147, "c": 6.13}, "sites": [["La", "4c", 0.1809, 0.25, 0.1169], ["Ge", "4c", 0.0359, 0.25, 0.6297]], "relaxed_in": "r²SCAN", "starting_structure": "a calculated one from the Materials Project"}, "ground_state": {"method": "r²SCAN", "program": "dft", "energy_above_hull_meV_per_atom": 14, "magnetic_order": "antiferromagnetic", "kind_of_order_is_decided_in_this_method": false}, "notes_on_the_results": {"notes": ["With 2% less and more volume (steps of 0.02 in ln V), and the shape and atoms relaxed, in the same magnetic order, the pressure changes by +1.40 and −1.29 GPa, which is a bulk modulus of 67.1 GPa. Each 1% of volume changes a by 0.27%, b by 0.39% and c by 0.33%.", "The integral of the spin density's size, which is 0.17 μB per atom, changes by −1.55% when squeezed and by +1.70% when stretched, so d ln m/d ln V is 0.81.", "Its elastic constants didn't settle whether the structure is mechanically stable, and these results are for it with its symmetry kept.", "The remaining notes are on the crystal's structure and ground state.", "The crystal lies 14 meV per atom above another structure of this formula, a measured one (COD 7222537) in space group Cmcm.", "The magnetic order is undecided, since the lowest states are too close to rank with confidence. Only some starts reach its moments, and DFT often gives such a metal moments that the real one lacks, so this one's may not be real."]}, "run_times": {"this_property": ["r²SCAN relaxation in a fixed cell, 6 runs (8 atoms, 400 k-points, spin-polarised): from 50 s (1 step) to 2.1 min (3 steps) on 16 vCPUs (AMD EPYC), summing to 8.5 min."]}}